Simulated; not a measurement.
{"formula": "KPuO3", "space_group": "Pm-3m", "property": "orbital make-up of the electronic states", "method": {"name": "r²SCAN+U (U = 1 eV on Pu), with Löwdin's projections of the states", "program": "dft", "known_error": "We haven't tested it with a U on an f shell, and without a U another choice of orbitals often changes a share by 10 to 60% of itself, and typically moves a centre by 0.1 eV, or by 0.3 for an early metal's d and 0.7 for a metal's p."}, "notes": ["The DFT code projects the states on free atoms' orbitals, made orthogonal by Löwdin's method, and our own script averages over energy, so counts and shares are approximate.", "A shell's centre is the mean energy of the middle 80% of its filled states, over all its element's atoms, and its marks are the means around their 10% and 90% points. Its count includes its share of the bonds, so a formally empty shell has one too.", "What a shell has below the lowest energy that is counted, as in the 2s bands of N, O and F, is left out, so its count can be short.", "Energies are from the valence-band top, and states are counted down to −12 eV, or −17 for K 3p. A shell may have gaps between its marks, so its centre is a mean and needn't be a level. Weight in a distant band can pull a mark far out, and the centre too.", "The U lowers the filled states of the shell that it acts on and raises the empty ones, so these figures depend on its size.", "In reality the 5f states of Pu are much changed by spin–orbit coupling and by correlation, which are left out, so their figures are only a rough guide.", "The shares of the highest filled and the lowest empty state are means over any states that are degenerate with them. Those within 0.3 eV can differ, since a flatter band nearby can outweigh that state.", "The rest of the states lies in shells that aren't named, such as most elements' outer s, or in no orbital, as between the atoms. Most metals' empty p shells aren't projected on, so their neighbours' counts and shares take in part of that weight.", "The d shell of Pu is wide enough to take in part of the neighbours' states, so its weight in the filled states can be too high.", "The remaining notes are on the crystal's structure and ground state.", "With spin–orbit coupling a gap in r²SCAN+U is usually too narrow, so it needn't be nearer the real one than the gap without.", "r²SCAN+U can choose the wrong magnetic order, or give one to a crystal that really has none."], "caution": "The crystal's structure or ground state is in some doubt; see the notes after the results.", "structure": {"cell": {"a": 4.264}, "sites": [["K", "1a", 0, 0, 0], ["Pu", "1b", 0.5, 0.5, 0.5], ["O", "3c", 0, 0.5, 0.5]], "relaxed_in": "r²SCAN+U (U = 1 eV on Pu)", "starting_structure": "a calculated one from the Materials Project"}, "values": {"filled_shells": {"K 3p": {"electrons_per_atom": 5.9, "centre_eV": -12.07, "lower_mark_eV": -12.1, "upper_mark_eV": -12.0}, "Pu 6d": {"electrons_per_atom": 1.5, "centre_eV": -3.1, "lower_mark_eV": -4.1, "upper_mark_eV": -1.7}, "Pu 5f": {"electrons_per_atom": 4.6, "centre_eV": -1.85, "lower_mark_eV": -3.1, "upper_mark_eV": -0.4}, "O 2p": {"electrons_per_atom": 4.7, "centre_eV": -2.2, "lower_mark_eV": -3.7, "upper_mark_eV": -0.6}}, "shares_within_0.3_eV_of_the_valence_band_top_percent": {"O 2p": 61, "Pu 5f": 37, "the rest": 2}, "shares_within_0.3_eV_of_the_conduction_band_bottom_percent": {"Pu 5f": 93, "O 2p": 4, "the rest": 3}, "shares_of_the_highest_filled_state_percent": {"O 2p": 65, "Pu 5f": 33, "the rest": 2}, "shares_of_the_lowest_empty_state_percent": {"Pu 5f": 89, "O 2p": 5, "the rest": 6}}, "ground_state": {"method": "r²SCAN+U", "program": "dft", "energy_above_hull_meV_per_atom": 31, "magnetic_order": "antiferromagnetic"}, "notes_on_the_results": {"notes": ["The highest energy at which K 3p holds most of the states is −11.97 eV, and the next band begins 7.40 eV above that.", "The remaining notes are on the crystal's structure and ground state.", "The ground state's moments on plutonium are the spins alone, without the orbital moments that spin–orbit coupling brings. The real moments on plutonium, and their order, may be quite different, or they may vanish.", "The electrons with a U may settle in several states, and this is the lowest that a search found in this cell."]}, "run_times": {"this_property": ["r²SCAN+U single point with density of states (10 atoms, 5×5×5 k-mesh, 11×11×11 k-mesh for the density of states, spin-polarised): 16 s on 16 vCPUs (Intel Xeon)."]}}